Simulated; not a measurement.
{"formula": "Zr2Ir5Al", "space_group": "Pbam", "property": "Mössbauer parameters", "of": {"nucleus": "193Ir"}, "method": {"name": "r²SCAN", "program": "dft", "known_error": "These runs use's own PAW data, which differ from the ground state's."}, "notes": ["Spin–orbit coupling is left out, which can move the gradients at and beside Ir. In our tests it moved some heavy elements' by next to nothing, and Bi's in Bi₂Se₃ by over half.", "Where the asymmetry is near 1, the signs and Vzz's axis say little."], "values": {"sites": {"Ir1": {"isomer_shift_mm_per_s": 0.44, "quadrupole_splitting_mm_per_s": 1.9, "Vzz_1e21_V_per_m2": 11.7, "asymmetry": 0.6, "Vzz_axis": "at 48° to its shortest bond (to Zr)"}, "Ir2": {"isomer_shift_mm_per_s": 0.22, "quadrupole_splitting_mm_per_s": 1.8, "Vzz_1e21_V_per_m2": 10.6, "asymmetry": 0.78, "Vzz_axis": "at 51° to its shortest bond (to Al)"}, "Ir3": {"isomer_shift_mm_per_s": 0.51, "quadrupole_splitting_mm_per_s": -1.35, "Vzz_1e21_V_per_m2": -7.83, "asymmetry": 0.86, "Vzz_axis": "at 78° to its shortest bond (to Zr)"}}, "mean_isomer_shift_mm_per_s": 0.38}, "structure": {"cell": {"a": 5.548, "b": 11.016, "c": 4.075}, "sites": [["Zr", "4g", 0.1921, 0.1379, 0], ["Ir", "2b", 0, 0, 0.5], ["Ir", "4g", 0.1944, 0.3895, 0], ["Ir", "4h", 0.055, 0.7513, 0.5], ["Al", "2d", 0, 0.5, 0.5]], "relaxed_in": "r²SCAN", "starting_structure": "a guess, made by putting other elements into another crystal's structure, and relaxing or resizing it with learned potentials"}, "ground_state": {"method": "r²SCAN", "program": "dft", "energy_above_hull_meV_per_atom": 0, "magnetic_order": "none"}, "notes_on_the_results": {"notes": ["The parameters are for atoms at rest. Velocities are for the γ ray of 73 keV. The splitting has the sign of eQVzz, for the ground level's tabulated quadrupole moment Q of +751 mb (Stone, IAEA, INDC(NDS)-0833, 2021). A site's number counts its element's sites in the structure's order.", "By Löwdin's projections in the DFT code, Ir1's d orbitals hold 8.02 electrons, and dxy + dx²−y² − (dxz + dyz)/2 − dz² is −0.11, with z along the axis of Vzz; Ir2's d orbitals hold 8.04 electrons, and dxy + dx²−y² − (dxz + dyz)/2 − dz² is 0.00, with z along the axis of Vzz; Ir3's d orbitals hold 7.98 electrons, and dxy + dx²−y² − (dxz + dyz)/2 − dz² is +0.04, with z along the axis of Vzz. These counts move charge from anions to cations, so they compare only between sites with like neighbours, and to about 0.03 electron. A positive imbalance makes Vzz more positive, but uneven p orbitals, which aren't counted, often outweigh it.", "The isomer shift is against Ir metal, from the density at the nucleus by a straight line that is fitted to the measured shifts of 7 sites. So few sites make the known error itself unsure, and five of them are complex ions, which we calculated in salts of our own choice."]}, "run_times": {"this_property": ["r²SCAN single point with electric field gradients (16 atoms, 704 k-points): 69 s on 4 vCPUs (Intel Xeon).", "r²SCAN single point with electric field gradients on a coarser k-mesh as a check (16 atoms, 378 k-points): 52 s on 4 vCPUs (Intel Xeon).", "r²SCAN single point (16 atoms, 378 k-points): 20 s on 16 vCPUs (AMD EPYC).", "Together these used 13 vCPU-minutes."]}}